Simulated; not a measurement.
{"subject": "Diffusion of Hf along the Σ5 (210)[001] symmetric tilt boundary of Mo (bcc)", "series": ["Solutes and the host's own atoms diffusing along the Σ5 (210)[001] symmetric tilt boundary of Mo (bcc), in which the moving element changes", "Diffusion of Hf along grain boundaries of Mo (bcc), in which the boundary changes", "Diffusion of Hf along the Σ5 (210)[001] symmetric tilt boundary of metals, in which the host changes"], "method": "Plane-wave PAW r²SCAN, at a cutoff of 450 eV, with no spin–orbit coupling, zero-point energy, tunnelling or entropy. The periodic cell has 146 sites and one defect, 7.0 Å from its images. Its size is fixed, as are the atoms at its second boundary, 13.1 Å away. The perfect crystal's cell has 128 sites, and meshes that are about as dense. A learned potential proposed the defect's forms and the hops between them, some of several atoms at once, within about 4.5 Å of the boundary. An optimiser of ours then relaxed on r²SCAN's forces the forms that might be lowest, and the forms and saddles of the lowest routes, aiming at 0.03 eV/Å, on 4 k-points and with a Gaussian smearing of 0.25 eV. Those runs had no spin. It passed by those of the host's hops that the potential, corrected by the case's DFT results, put about 0.3 eV or more under their route's top. For some lesser hop it found only a path that stays under the route's top, and no saddle. Hops in which atoms pass from site to site in a ring round the cell were left out. Each relaxed hop was traced from end to end, in steps that move no atom by more than about 1 Å, so a short one may have no points but its ends and its top. No frequencies were calculated. Each energy is a single point on 24 k-points, with a search for lower electronic states, extrapolated from a smearing of 0.15 eV. There the program solves a few k-points and interpolates to the rest, and the search's trials take a coarser mesh. The other methods are such single points on r²SCAN's deciding structures, on 24 k-points, scaled to their own volume of Mo: PBEsol (300 eV, lengths × 0.9932) and RPBE (300 eV, lengths × 1.008). Lengths, charges and moments are r²SCAN's. A route is a chain of hops that carries Hf on without end, at least partly along the named direction, and its migration barrier is its highest point over that defect's lowest form. A guest and its vacancy or extra atom travel together, within about half the cell's width, so routes on which they part are left out. Each activation energy counts from the lowest state in its own cell, so where the boundary binds the mover it can have a higher one than the crystal and still carry more. An activation energy adds the cost of forming that defect from the lowest state of Hf in the same cell, with the host's atoms taken from or given to the perfect crystal.", "known_errors": "In random cases without a gap, a second search, twice as hard and on another potential, changed the easiest direction's value by 0.03 eV on average (2% of the mean value), and by over 0.1 eV in 4 of 32, and the other direction's by 0.02 eV on average (1% of the mean value), and by over 0.1 eV in 3 of 32. In tests, mostly of metals' grain boundaries, a new search in a cell of about twice the area changed the easiest direction's value by 0.15 eV on average (8% of the mean value), and by over 0.1 eV in 7 of 12, and the other direction's by 0.13 eV on average (6% of the mean value), and by over 0.1 eV in 3 of 11. One ordered boundary or interface at 0 K isn't a real one, which is more disordered and has many routes.", "lab_check": "This sort missed its lab check, of activation energies in metals. Differences between guests in one metal were off by 0.41 eV, or 148% of their measured size. Differences between metals' self-diffusion were off by 0.50 eV, or 54% of their measured size. Most guests' measurements are of the triple product, which includes segregation, and were compared with the route's top over the guest in the perfect crystal. The median of three of our higher-energy boundaries stood for a polycrystal. Each was taken in its easiest direction, though a real polycrystal needs the harder ones too.", "clean_boundary": {"method": "r²SCAN", "crystal": "bcc", "sigma": 5, "disorientation_deg": 36.87, "energy_J_m2": 2.16, "excess_volume_A": 0.24, "work_of_separation_J_m2": 4.6, "roomiest_hole_radius_A": 2.07, "roomiest_hole_radius_in_the_bulk_A": 1.76, "repeat_in_coincidence_cells": 4, "found_by": "A search of 8,089 trials on interatomic potentials, ranked by the learned PET-MAD, varied the grains' slide, the boundary's number of atoms and its repeat, at the crystal's composition. r²SCAN relaxed the lowest candidates, and this is the lowest of those that ended soundly, or the simplest that ties with it. Another form lies within 3% of its energy."}, "doubts": ["Some of these results are doubtful; see the notes after them."], "in_the_perfect_crystal": [{"defect": "Hf on a site", "searched": {"PET-MAD": {"starts": 5, "forms": 1}, "r²SCAN": {"forms": 1}}, "forms": [{"form": "A", "Hf": {"neighbours_A": {"Mo": [2.78, 2.78, 2.78, 2.78, 2.78, 2.78, 2.78, 2.78, 3.16, 3.16, 3.16, 3.16, 3.16, 3.16]}, "next_atom_beyond_those_A": 4.46, "Voronoi_volume_A3": 16.3, "from_the_nearest_Mo_site_A": 0.0, "Bader_charge_e": 1.18}, "over_the_lowest_form_eV": {"r²SCAN": 0.0}}], "lowest_form_over_the_lowest_state_of_Hf_here_eV": {"r²SCAN": 0.0, "PBEsol": 0.0, "RPBE": 0.0}}, {"defect": "Hf in place of Mo, with one Mo vacancy", "searched": {"PET-MAD": {"starts": 25, "forms": 6, "paths": 16}, "r²SCAN": {"forms": 4, "paths": 2, "further_tops_looked_at": 1}}, "forms": [{"form": "A", "Hf": {"neighbours_A": {"Mo": [2.75, 2.75, 2.75, 2.82, 2.82, 2.83, 2.93, 3.07, 3.08, 3.08, 3.24, 3.24, 3.24]}, "next_atom_beyond_those_A": 4.27, "Voronoi_volume_A3": 18.5, "from_the_nearest_Mo_site_A": 0.19, "Bader_charge_e": 1.23}, "emptiest_Mo_site_before_it_was_emptied": {"neighbours_A": {"Mo": [2.73, 2.73, 2.73, 2.73, 2.73, 2.73, 2.73, 2.73, 3.15, 3.15, 3.15, 3.15, 3.15, 3.15]}, "next_atom_beyond_those_A": 4.46, "Voronoi_volume_A3": 15.6}, "nearest_atom_to_that_site_now_A": 2.54, "Hf_to_that_A": 2.54, "over_the_lowest_form_eV": {"r²SCAN": 0.0}}, {"form": "B", "Hf": {"neighbours_A": {"Mo": [2.78, 2.78, 2.78, 2.78, 2.78, 2.78, 2.79, 2.79, 3.15, 3.15, 3.15, 3.15, 3.17, 3.17]}, "next_atom_beyond_those_A": 4.45, "Voronoi_volume_A3": 16.3, "from_the_nearest_Mo_site_A": 0.01, "Bader_charge_e": 1.19}, "emptiest_Mo_site_before_it_was_emptied": {"neighbours_A": {"Mo": [2.73, 2.73, 2.73, 2.73, 2.73, 2.73, 2.73, 2.73, 3.15, 3.15, 3.15, 3.15, 3.15, 3.15]}, "next_atom_beyond_those_A": 4.46, "Voronoi_volume_A3": 15.6}, "nearest_atom_to_that_site_now_A": 2.68, "Hf_to_that_A": 4.44, "over_the_lowest_form_eV": {"r²SCAN": 0.13}}], "lowest_form_over_the_lowest_state_of_Hf_here_eV": {"r²SCAN": 2.96, "PBEsol": 2.89, "RPBE": 2.65}, "main_hops": [{"hop": 1, "between_forms": ["A", "A"], "atoms_that_move_A": [["Hf", 2.34]], "Hf_at_the_top": {"neighbours_A": {"Mo": [2.74, 2.74, 2.74, 2.74, 2.74, 2.74]}, "next_atom_beyond_those_A": 3.39, "Voronoi_volume_A3": 20.3, "Bader_charge_e": 1.22}, "top_over_its_two_ends_eV": {"r²SCAN": [0.93, 0.93]}, "top_over_the_lowest_form_eV": {"r²SCAN": 0.93}}, {"hop": 2, "between_forms": ["A", "B"], "atoms_that_move_A": [["Mo", 2.66]], "Mo_at_the_top": {"neighbours_A": {"Mo": [2.64, 2.67, 2.67, 2.71, 2.72, 2.74]}, "next_atom_beyond_those_A": 3.14, "Voronoi_volume_A3": 19.3, "Bader_charge_e": 0.06}, "top_over_its_two_ends_eV": {"r²SCAN": [1.44, 1.31]}, "top_over_the_lowest_form_eV": {"r²SCAN": 1.44}}], "lowest_route_in_any_direction": {"hops_in_a_repeat": 7, "repeat_A": 2.74, "highest_hop": 2, "migration_barrier_eV": {"r²SCAN": 1.44, "PBEsol": 1.33, "RPBE": 1.28}}}, {"defect": "Hf as an interstitial, or on a site beside an interstitial Mo atom", "not_calculated": "The learned potential put this defect's forms, and any routes that it found, over 1 eV above another's."}], "at_the_boundary": [{"defect": "Hf on a site", "searched": {"PET-MAD": {"starts": 43, "forms": 27}, "r²SCAN": {"forms": 4}}, "forms": [{"form": "A", "Hf": {"height_A": 1.28, "neighbours_A": {"Mo": [2.81, 2.86, 2.86, 2.87, 2.98, 3.03, 3.04, 3.11, 3.16, 3.18, 3.24, 3.24, 3.26, 3.36, 3.4]}, "next_atom_beyond_those_A": 4.23, "Voronoi_volume_A3": 19.0, "from_the_nearest_Mo_site_A": 0.12, "Bader_charge_e": 1.31}, "over_the_lowest_form_eV": {"r²SCAN": 0.0}}, {"form": "B", "Hf": {"height_A": 1.33, "neighbours_A": {"Mo": [2.77, 2.8, 2.8, 2.85, 2.86, 2.99, 3.01, 3.19, 3.2, 3.23, 3.23, 3.25, 3.34, 3.39]}, "next_atom_beyond_those_A": 3.51, "Voronoi_volume_A3": 18.7, "from_the_nearest_Mo_site_A": 0.2, "Bader_charge_e": 1.31}, "over_the_lowest_form_eV": {"r²SCAN": 0.04}}], "lowest_form_over_the_lowest_state_of_Hf_here_eV": {"r²SCAN": 0.0, "PBEsol": 0.0, "RPBE": 0.0}}, {"defect": "Hf in place of Mo, with one Mo vacancy", "searched": {"PET-MAD": {"starts": 329, "forms": 355, "paths": 494}, "r²SCAN": {"forms": 39, "paths": 18, "further_tops_looked_at": 10}}, "forms": [{"form": "A", "Hf": {"height_A": 1.12, "neighbours_A": {"Mo": [2.83, 2.88, 2.88, 2.89, 3.08, 3.1, 3.11, 3.14, 3.14, 3.17, 3.18, 3.19, 3.27, 3.48, 3.49]}, "next_atom_beyond_those_A": 3.74, "Voronoi_volume_A3": 19.5, "from_the_nearest_Mo_site_A": 0.45, "Bader_charge_e": 1.34}, "emptiest_Mo_site_before_it_was_emptied": {"height_A": 0.29, "neighbours_A": {"Mo": [2.51, 2.57, 2.59, 2.64, 2.72, 2.76, 2.78, 2.94, 3.03]}, "next_atom_beyond_those_A": 3.26, "Voronoi_volume_A3": 15.8}, "nearest_atom_to_that_site_now_A": 1.78, "Hf_to_that_A": 2.39, "host_atoms_well_off_their_sites": 1, "over_the_lowest_form_eV": {"r²SCAN": 0.0}}, {"form": "B", "Hf": {"height_A": 0.06, "neighbours_A": {"Mo": [2.61, 2.71, 2.82, 2.87, 2.96, 3.0, 3.09, 3.12, 3.19]}, "next_atom_beyond_those_A": 3.35, "Voronoi_volume_A3": 19.4, "from_the_nearest_Mo_site_A": 0.56, "Bader_charge_e": 1.19}, "emptiest_Mo_site_before_it_was_emptied": {"height_A": 0.29, "neighbours_A": {"Mo": [2.51, 2.57, 2.59, 2.64, 2.72, 2.76, 2.78, 2.94, 3.03]}, "next_atom_beyond_those_A": 3.26, "Voronoi_volume_A3": 15.8}, "nearest_atom_to_that_site_now_A": 1.35, "Hf_to_that_A": 4.49, "host_atoms_well_off_their_sites": 2, "over_the_lowest_form_eV": {"r²SCAN": 0.49}}, {"form": "C", "Hf": {"height_A": 1.98, "neighbours_A": {"Mo": [2.72, 2.75, 2.85, 2.9, 2.92, 2.93, 2.96, 2.97, 3.13, 3.18, 3.2, 3.22, 3.39]}, "next_atom_beyond_those_A": 3.72, "Voronoi_volume_A3": 18.5, "from_the_nearest_Mo_site_A": 0.32, "Bader_charge_e": 1.21}, "emptiest_Mo_site_before_it_was_emptied": {"height_A": 0.29, "neighbours_A": {"Mo": [2.51, 2.57, 2.59, 2.64, 2.72, 2.76, 2.78, 2.94, 3.03]}, "next_atom_beyond_those_A": 3.26, "Voronoi_volume_A3": 15.8}, "nearest_atom_to_that_site_now_A": 2.22, "Hf_to_that_A": 2.32, "over_the_lowest_form_eV": {"r²SCAN": 0.87}}, {"form": "D", "Hf": {"height_A": 1.09, "neighbours_A": {"Mo": [2.69, 2.7, 2.7, 2.77, 2.77, 2.91, 2.91, 2.95, 3.05, 3.18, 3.22, 3.26]}, "next_atom_beyond_those_A": 4.17, "Voronoi_volume_A3": 17.4, "from_the_nearest_Mo_site_A": 0.29, "Bader_charge_e": 1.01}, "emptiest_Mo_site_before_it_was_emptied": {"height_A": 0.29, "neighbours_A": {"Mo": [2.51, 2.57, 2.59, 2.64, 2.72, 2.76, 2.78, 2.94, 3.03]}, "next_atom_beyond_those_A": 3.26, "Voronoi_volume_A3": 15.8}, "nearest_atom_to_that_site_now_A": 1.72, "Hf_to_that_A": 3.24, "host_atoms_well_off_their_sites": 3, "over_the_lowest_form_eV": {"r²SCAN": 1.41}}, {"form": "E", "Hf": {"height_A": 1.31, "neighbours_A": {"Mo": [2.76, 2.81, 2.83, 2.87, 3.0, 3.03, 3.13, 3.21, 3.23, 3.28, 3.29, 3.33, 3.45, 3.45]}, "next_atom_beyond_those_A": 3.63, "Voronoi_volume_A3": 20.2, "from_the_nearest_Mo_site_A": 0.3, "Bader_charge_e": 1.31}, "emptiest_Mo_site_before_it_was_emptied": {"height_A": 2.48, "neighbours_A": {"Mo": [2.62, 2.63, 2.64, 2.64, 2.72, 2.72, 2.79, 2.8, 3.05, 3.08, 3.1, 3.13, 3.18]}, "next_atom_beyond_those_A": 4.33, "Voronoi_volume_A3": 15.2}, "nearest_atom_to_that_site_now_A": 2.42, "Hf_to_that_A": 2.66, "over_the_lowest_form_eV": {"r²SCAN": 1.59}}, {"form": "F", "Hf": {"height_A": 0.98, "neighbours_A": {"Mo": [2.64, 2.69, 2.71, 2.73, 2.8, 2.82, 2.82, 3.09, 3.13, 3.15, 3.17]}, "next_atom_beyond_those_A": 3.37, "Voronoi_volume_A3": 17.0, "from_the_nearest_Mo_site_A": 0.1, "Bader_charge_e": 0.99}, "emptiest_Mo_site_before_it_was_emptied": {"height_A": 1.05, "neighbours_A": {"Mo": [2.58, 2.65, 2.65, 2.66, 2.69, 2.72, 2.86, 2.94, 3.05, 3.11, 3.13, 3.18, 3.3]}, "next_atom_beyond_those_A": 4.13, "Voronoi_volume_A3": 15.7}, "nearest_atom_to_that_site_now_A": 1.89, "Hf_to_that_A": 3.13, "host_atoms_well_off_their_sites": 6, "over_the_lowest_form_eV": {"r²SCAN": 2.42}}, {"form": "G", "Hf": {"height_A": 2.15, "neighbours_A": {"Mo": [2.73, 2.77, 2.82, 2.89, 2.91, 3.0, 3.06, 3.07, 3.12, 3.3, 3.35, 3.37]}, "next_atom_beyond_those_A": 3.7, "Voronoi_volume_A3": 20.9, "from_the_nearest_Mo_site_A": 0.42, "Bader_charge_e": 1.23}, "emptiest_Mo_site_before_it_was_emptied": {"height_A": 1.51, "neighbours_A": {"Mo": [2.69, 2.69, 2.76, 2.76, 2.79, 2.8, 2.83]}, "next_atom_beyond_those_A": 3.17, "Voronoi_volume_A3": 17.5}, "nearest_atom_to_that_site_now_A": 2.46, "Hf_to_that_A": 2.46, "host_atoms_well_off_their_sites": 5, "over_the_lowest_form_eV": {"r²SCAN": 2.84}}], "lowest_form_over_the_lowest_state_of_Hf_here_eV": {"r²SCAN": 0.38, "PBEsol": 0.32, "RPBE": 0.25}, "main_hops": [{"hop": 1, "between_forms": ["one that isn't listed", "one that isn't listed"], "atoms_that_move_A": [["Mo", 2.82], ["Hf", 2.31], ["Mo", 1.61], ["Mo", 1.55], ["Mo", 1.48], ["Mo", 0.95]], "Hf_at_the_top": {"height_A": 0.25, "neighbours_A": {"Mo": [2.58, 2.71, 2.72, 2.75, 2.86, 2.86, 2.91, 3.09, 3.23, 3.29]}, "next_atom_beyond_those_A": 3.58, "Voronoi_volume_A3": 18.5, "Bader_charge_e": 1.02}, "top_over_the_lowest_form_eV": {"r²SCAN": 2.66}}, {"hop": 2, "between_forms": ["one that isn't listed", "one that isn't listed"], "atoms_that_move_A": [["Mo", 2.85], ["Hf", 2.29]], "Hf_at_the_top": {"height_A": 0.19, "neighbours_A": {"Mo": [2.55, 2.7, 2.71, 2.74, 2.88, 2.89, 2.96, 3.16, 3.2]}, "next_atom_beyond_those_A": 3.35, "Voronoi_volume_A3": 18.6, "Bader_charge_e": 1.04}, "top_over_the_lowest_form_eV": {"r²SCAN": 2.67}}, {"hop": 3, "between_forms": ["B", "C"], "atoms_that_move_A": [["Mo", 3.39], ["Hf", 2.15], ["Mo", 2.15], ["Mo", 1.88], ["Mo", 1.51]], "Hf_at_the_top": {"height_A": 0.24, "neighbours_A": {"Mo": [2.58, 2.71, 2.71, 2.75, 2.86, 2.87, 2.9, 3.09, 3.22, 3.29]}, "next_atom_beyond_those_A": 3.58, "Voronoi_volume_A3": 18.5, "Bader_charge_e": 1.03}, "top_over_its_two_ends_eV": {"r²SCAN": [2.18, 1.8]}, "top_over_the_lowest_form_eV": {"r²SCAN": 2.67}}, {"hop": 4, "between_forms": ["one that isn't listed", "one that isn't listed"], "atoms_that_move_A": [["Mo", 3.27], ["Hf", 2.16], ["Mo", 1.23], ["Mo", 0.98]], "Hf_at_the_top": {"height_A": 0.24, "neighbours_A": {"Mo": [2.59, 2.7, 2.72, 2.75, 2.86, 2.86, 2.91, 3.09, 3.23, 3.3]}, "next_atom_beyond_those_A": 3.56, "Voronoi_volume_A3": 18.5, "Bader_charge_e": 1.02}, "top_over_the_lowest_form_eV": {"r²SCAN": 2.67}}, {"hop": 5, "between_forms": ["G", "E"], "atoms_that_move_A": [["Hf", 2.3], ["Mo", 1.45], ["Mo", 1.15], ["Mo", 1.12], ["Mo", 1.09], ["Mo", 0.99]], "Hf_at_the_top": {"height_A": 1.9, "neighbours_A": {"Mo": [2.68, 2.81, 2.83, 2.85, 2.88, 2.99, 3.22, 3.24, 3.3]}, "next_atom_beyond_those_A": 3.57, "Voronoi_volume_A3": 22.0, "Bader_charge_e": 1.21}, "top_over_its_two_ends_eV": {"r²SCAN": [0.25, 1.5]}, "top_over_the_lowest_form_eV": {"r²SCAN": 3.09}}, {"hop": 6, "between_forms": ["F", "D"], "atoms_that_move_A": [["Mo", 2.57], ["Mo", 2.07], ["Mo", 1.97], ["Mo", 1.52], ["Mo", 1.08], ["Mo", 1.03], ["Mo", 0.91]], "Mo_at_the_top": {"height_A": 1.1, "neighbours_A": {"Mo": [2.46, 2.71, 2.8, 2.81, 2.85, 2.99, 3.08, 3.16], "Hf": [2.75]}, "next_atom_beyond_those_A": 3.4, "Voronoi_volume_A3": 18.4, "Bader_charge_e": -0.13}, "top_over_its_two_ends_eV": {"r²SCAN": [0.73, 1.74]}, "top_over_the_lowest_form_eV": {"r²SCAN": 3.15}}], "lowest_route_along_[001]": {"hops_in_a_repeat": 36, "repeat_A": {"[001]": 12.6, "[1-20]": 0.0}, "highest_hop": 4, "migration_barrier_eV": {"r²SCAN": 2.67, "PBEsol": 2.64, "RPBE": 2.54}}, "lowest_route_along_[1-20]": {"hops_in_a_repeat": 28, "repeat_A": {"[001]": 0.0, "[1-20]": 7.04}, "highest_hop": 6, "migration_barrier_eV": {"r²SCAN": 3.15, "PBEsol": 3.13, "RPBE": 3.0}}}, {"defect": "Hf as an interstitial, or on a site beside an interstitial Mo atom", "searched": {"PET-MAD": {"starts": 344, "forms": 180, "paths": 1340}, "r²SCAN": {"forms": 28, "paths": 13, "further_tops_looked_at": 22}}, "forms": [{"form": "A", "Hf": {"height_A": 1.31, "neighbours_A": {"Mo": [2.72, 2.81, 2.85, 2.86, 2.9, 2.99, 3.1, 3.19, 3.28, 3.32, 3.33, 3.34, 3.34, 3.36, 3.36, 3.43]}, "next_atom_beyond_those_A": 4.26, "Voronoi_volume_A3": 19.0, "from_the_nearest_Mo_site_A": 0.17, "Bader_charge_e": 1.32}, "Mo_atom_farthest_off_a_site": {"height_A": 0.13, "neighbours_A": {"Mo": [2.3, 2.4, 2.55, 2.62, 2.77, 2.78]}, "next_atom_beyond_those_A": 3.01, "Voronoi_volume_A3": 15.6, "from_the_nearest_Mo_site_A": 1.69}, "Hf_to_that_A": 3.28, "host_atoms_well_off_their_sites": 1, "over_the_lowest_form_eV": {"r²SCAN": 0.0}}, {"form": "B", "Hf": {"height_A": 1.29, "neighbours_A": {"Mo": [2.81, 2.82, 2.85, 2.92, 3.0, 3.01, 3.1, 3.16, 3.16, 3.17, 3.33, 3.35, 3.36, 3.38, 3.38, 3.41]}, "next_atom_beyond_those_A": 4.31, "Voronoi_volume_A3": 19.3, "from_the_nearest_Mo_site_A": 0.15, "Bader_charge_e": 1.33}, "Mo_atom_farthest_off_a_site": {"height_A": 0.08, "neighbours_A": {"Mo": [2.31, 2.36, 2.58, 2.6, 2.75, 2.82, 2.91]}, "next_atom_beyond_those_A": 2.97, "Voronoi_volume_A3": 15.0, "from_the_nearest_Mo_site_A": 1.65}, "Hf_to_that_A": 3.0, "host_atoms_well_off_their_sites": 1, "over_the_lowest_form_eV": {"r²SCAN": 0.04}}, {"form": "C", "Hf": {"height_A": 1.28, "neighbours_A": {"Mo": [2.72, 2.81, 2.88, 2.89, 2.95, 3.01, 3.13, 3.17, 3.27, 3.28, 3.3, 3.33, 3.35, 3.4, 3.4, 3.41]}, "next_atom_beyond_those_A": 4.25, "Voronoi_volume_A3": 19.2, "from_the_nearest_Mo_site_A": 0.13, "Bader_charge_e": 1.33}, "Mo_atom_farthest_off_a_site": {"height_A": 0.04, "neighbours_A": {"Mo": [2.3, 2.5, 2.52, 2.58, 2.76, 2.84]}, "next_atom_beyond_those_A": 3.09, "Voronoi_volume_A3": 15.9, "from_the_nearest_Mo_site_A": 1.59}, "Hf_to_that_A": 3.4, "host_atoms_well_off_their_sites": 1, "over_the_lowest_form_eV": {"r²SCAN": 0.04}}, {"form": "D", "Hf": {"height_A": 1.02, "neighbours_A": {"Mo": [2.72, 2.78, 2.79, 2.79, 2.81, 2.84, 2.85, 3.05, 3.12, 3.16, 3.16, 3.17, 3.25, 3.35]}, "next_atom_beyond_those_A": 4.25, "Voronoi_volume_A3": 17.4, "from_the_nearest_Mo_site_A": 0.21, "Bader_charge_e": 1.17}, "Mo_atom_farthest_off_a_site": {"height_A": 0.16, "neighbours_A": {"Mo": [2.3, 2.39, 2.56, 2.62, 2.78, 2.78]}, "next_atom_beyond_those_A": 2.97, "Voronoi_volume_A3": 15.6, "from_the_nearest_Mo_site_A": 1.72}, "Hf_to_that_A": 3.12, "host_atoms_well_off_their_sites": 1, "over_the_lowest_form_eV": {"r²SCAN": 0.77}}, {"form": "E", "Hf": {"height_A": 0.01, "neighbours_A": {"Mo": [2.33, 2.58, 2.58, 2.66, 2.85, 2.9]}, "next_atom_beyond_those_A": 3.08, "Voronoi_volume_A3": 16.6, "from_the_nearest_Mo_site_A": 1.58, "Bader_charge_e": 0.87}, "over_the_lowest_form_eV": {"r²SCAN": 1.49}}, {"form": "F", "Hf": {"height_A": 0.03, "neighbours_A": {"Mo": [2.33, 2.58, 2.63, 2.64, 2.85, 2.92, 3.02]}, "next_atom_beyond_those_A": 3.12, "Voronoi_volume_A3": 16.6, "from_the_nearest_Mo_site_A": 1.49, "Bader_charge_e": 0.9}, "host_atoms_well_off_their_sites": 2, "over_the_lowest_form_eV": {"r²SCAN": 1.57}}, {"form": "G", "Hf": {"height_A": 0.14, "neighbours_A": {"Mo": [2.3, 2.61, 2.64, 2.71, 2.77, 2.98, 3.03]}, "next_atom_beyond_those_A": 3.08, "Voronoi_volume_A3": 16.8, "from_the_nearest_Mo_site_A": 1.45, "Bader_charge_e": 0.88}, "host_atoms_well_off_their_sites": 2, "over_the_lowest_form_eV": {"r²SCAN": 1.67}}], "lowest_form_over_the_lowest_state_of_Hf_here_eV": {"r²SCAN": 1.96, "PBEsol": 1.97, "RPBE": 1.85}, "main_hops": [{"hop": 1, "between_forms": ["E", "one that isn't listed"], "atoms_that_move_A": [["Hf", 1.58]], "Hf_at_the_top": {"height_A": 0.08, "neighbours_A": {"Mo": [2.37, 2.43, 2.61, 2.86, 2.87, 2.92, 2.96, 2.97]}, "next_atom_beyond_those_A": 3.06, "Voronoi_volume_A3": 16.5, "Bader_charge_e": 0.8}, "top_over_the_lowest_form_eV": {"r²SCAN": 1.93}}, {"hop": 2, "between_forms": ["E", "F"], "atoms_that_move_A": [["Hf", 1.63], ["Mo", 1.03], ["Mo", 0.93]], "Hf_at_the_top": {"height_A": 0.0, "neighbours_A": {"Mo": [2.39, 2.4, 2.68, 2.69, 2.84, 2.86, 2.92, 2.92, 3.02, 3.03]}, "next_atom_beyond_those_A": 3.65, "Voronoi_volume_A3": 15.8, "Bader_charge_e": 0.77}, "top_over_its_two_ends_eV": {"r²SCAN": [0.44, 0.37]}, "top_over_the_lowest_form_eV": {"r²SCAN": 1.94}}, {"hop": 3, "between_forms": ["one that isn't listed", "one that isn't listed"], "atoms_that_move_A": [["Hf", 1.59]], "Hf_at_the_top": {"height_A": 0.08, "neighbours_A": {"Mo": [2.37, 2.43, 2.6, 2.86, 2.88, 2.93, 2.97, 2.98]}, "next_atom_beyond_those_A": 3.05, "Voronoi_volume_A3": 16.5, "Bader_charge_e": 0.81}, "top_over_the_lowest_form_eV": {"r²SCAN": 1.98}}, {"hop": 4, "between_forms": ["F", "G"], "atoms_that_move_A": [["Hf", 1.45]], "Hf_at_the_top": {"height_A": 0.08, "neighbours_A": {"Mo": [2.37, 2.43, 2.6, 2.86, 2.88, 2.91, 2.97, 2.98]}, "next_atom_beyond_those_A": 3.04, "Voronoi_volume_A3": 16.4, "Bader_charge_e": 0.81}, "top_over_its_two_ends_eV": {"r²SCAN": [0.42, 0.31]}, "top_over_the_lowest_form_eV": {"r²SCAN": 1.99}}, {"hop": 5, "between_forms": ["one that isn't listed", "one that isn't listed"], "atoms_that_move_A": [["Mo", 1.73], ["Hf", 1.22], ["Mo", 1.04], ["Mo", 0.84]], "Hf_at_the_top": {"height_A": 0.9, "neighbours_A": {"Mo": [2.73, 2.79, 2.8, 2.82, 2.91, 2.99, 3.02, 3.2, 3.25, 3.26, 3.31, 3.33]}, "next_atom_beyond_those_A": 3.53, "Voronoi_volume_A3": 19.8, "Bader_charge_e": 1.2}, "top_over_the_lowest_form_eV": {"r²SCAN": 2.85}}, {"hop": 6, "between_forms": ["D", "E"], "atoms_that_move_A": [["Mo", 3.44], ["Hf", 3.06], ["Mo", 3.04]], "Hf_at_the_top": {"height_A": 0.71, "neighbours_A": {"Mo": [2.45, 2.58, 2.59, 2.75, 2.77, 2.97, 3.05, 3.1, 3.14]}, "next_atom_beyond_those_A": 3.17, "Voronoi_volume_A3": 17.0, "Bader_charge_e": 0.96}, "top_over_its_two_ends_eV": {"r²SCAN": [2.16, 1.44]}, "top_over_the_lowest_form_eV": {"r²SCAN": 2.94}}], "lowest_route_along_[001]": {"hops_in_a_repeat": 9, "repeat_A": {"[001]": 12.6, "[1-20]": 0.0}, "highest_hop": 4, "migration_barrier_eV": {"r²SCAN": 1.99, "PBEsol": 1.96, "RPBE": 1.95}}, "lowest_route_along_[1-20]": {"hops_in_a_repeat": 12, "repeat_A": {"[001]": 0.0, "[1-20]": 7.05}, "highest_hop": 6, "migration_barrier_eV": {"r²SCAN": 2.94, "PBEsol": 2.84, "RPBE": 2.81}}}], "result": {"in the perfect crystal": {"carried_in_r²SCAN_by": "Hf in place of Mo, with one Mo vacancy", "activation_energy_eV": {"r²SCAN": 4.39, "PBEsol": 4.22, "RPBE": 3.93}}, "along [001]": {"carried_in_r²SCAN_by": "Hf in place of Mo, with one Mo vacancy", "activation_energy_eV": {"r²SCAN": 3.05, "PBEsol": 2.96, "RPBE": 2.79}}, "along [1-20]": {"carried_in_r²SCAN_by": "Hf in place of Mo, with one Mo vacancy", "activation_energy_eV": {"r²SCAN": 3.53, "PBEsol": 3.45, "RPBE": 3.25}}, "segregation_energy_eV_negative_if_bound": {"r²SCAN": -0.56, "PBEsol": -0.52, "RPBE": -0.55}, "easiest_top_over_the_lowest_state_in_the_perfect_crystal_eV": {"r²SCAN": 2.49, "PBEsol": 2.45, "RPBE": 2.24}, "easiest_direction_less_the_perfect_crystal_eV": {"r²SCAN": -1.34, "PBEsol": -1.26, "RPBE": -1.14}, "agreement": "The methods agree on the sign. In r²SCAN, PBEsol and RPBE the activation energy is lower along the boundary. They span 0.20 eV, or 15% of the largest.", "with_the_segregation_energy_counted": {"about": "That difference plus the segregation energy is the change in the activation energy of the flux of Hf, while it's dilute and in equilibrium with the perfect crystal. A strongly bound one soon fills its sites, and then gains less.", "easiest_direction_less_the_perfect_crystal_eV": {"r²SCAN": -1.91, "PBEsol": -1.77, "RPBE": -1.69}, "agreement": "The methods agree on the sign. In r²SCAN, PBEsol and RPBE that flux has a lower activation energy along the boundary. They span 0.22 eV, or 12% of the largest."}, "log10_rates": {"about": "The common logarithm of (kT/h) exp(−E/kT), per second, with that activation energy as E. The prefactor is assumed, and entropies and correlation are left out, so it may be off by a few powers of ten.", "at_100_C": {"easiest direction": {"r²SCAN": -28.3, "PBEsol": -27.1, "RPBE": -24.8, "spread": 3.5}, "perfect crystal": {"r²SCAN": -46.4, "PBEsol": -44.1, "RPBE": -40.2, "spread": 6.2}}, "at_400_C": {"easiest direction": {"r²SCAN": -9.7, "PBEsol": -9.0, "RPBE": -7.7, "spread": 2.0}, "perfect crystal": {"r²SCAN": -19.7, "PBEsol": -18.4, "RPBE": -16.3, "spread": 3.4}}}}, "structures": {"of": "Hf in place of Mo, with one Mo vacancy, at the boundary, relaxed in r²SCAN", "cell_A": [[12.6031, 0.0, 0.0], [0.0, 7.0453, 0.0], [0.0, 0.0, 26.1918]], "boundary_at_z_A": 13.1, "symbols": "Mo Mo Mo Mo Mo Mo Mo Mo Mo Mo Mo Mo Mo Mo Mo Mo Mo Mo Mo Mo Mo Mo Mo Mo Mo Mo Mo Mo Mo Mo Mo Mo Mo Mo Mo Mo Mo Mo Mo Mo Mo Mo Mo Mo Mo Mo Mo Mo Mo Mo Mo Mo Mo Mo Mo Mo Mo Mo Mo Mo Mo Mo Mo Mo Mo Mo Mo Mo Mo Mo Mo Mo Mo Mo Mo Mo Mo Mo Mo Mo Mo Mo Mo Mo Mo Mo Mo Mo Mo Mo Mo Mo Mo Mo Mo Mo Mo Mo Mo Mo Mo Mo Mo Mo Mo Mo Mo Mo Mo Mo Mo Mo Mo Mo Mo Mo Mo Mo Mo Mo Mo Mo Mo Mo Mo Mo Mo Mo Mo Mo Mo Mo Mo Mo Mo Mo Mo Mo Mo Mo Mo Mo Mo Mo Hf", "lowest_form_A": [[9.45, 1.68, 0.0], [4.4, 1.76, 0.13], [6.96, 1.77, 0.29], [11.81, 4.15, 1.01], [2.4, 4.18, 1.03], [8.64, 4.18, 1.04], [5.54, 4.22, 1.05], [0.78, 6.44, 1.41], [10.29, 6.4, 1.43], [3.93, 6.38, 1.48], [7.13, 6.35, 1.51], [11.78, 6.35, 24.68], [2.38, 6.38, 24.72], [8.61, 6.4, 24.76], [5.52, 6.44, 24.79], [0.76, 4.22, 25.15], [10.26, 4.18, 25.15], [3.9, 4.18, 25.16], [7.09, 4.15, 25.18], [11.94, 1.77, 25.9], [1.9, 1.76, 26.06], [11.83, 1.4, 2.29], [2.43, 1.38, 2.38], [8.67, 1.37, 2.46], [5.54, 1.36, 2.49], [0.82, 3.5, 3.04], [10.25, 3.5, 3.05], [3.98, 3.5, 3.08], [7.11, 3.5, 3.09], [11.85, 5.63, 3.69], [2.39, 5.62, 3.72], [8.7, 5.62, 3.74], [5.54, 5.62, 3.76], [0.82, 0.64, 4.42], [10.29, 0.64, 4.44], [3.96, 0.65, 4.47], [7.12, 0.64, 4.47], [11.85, 2.77, 5.14], [2.4, 2.77, 5.16], [8.7, 2.78, 5.18], [5.55, 2.78, 5.2], [0.82, 4.87, 5.85], [10.28, 4.87, 5.85], [3.97, 4.88, 5.87], [7.13, 4.88, 5.88], [11.86, 6.97, 6.55], [2.39, -0.08, 6.58], [8.71, 6.97, 6.59], [5.55, -0.07, 6.6], [0.83, 2.02, 7.26], [10.29, 2.02, 7.28], [3.97, 2.03, 7.29], [7.13, 2.02, 7.29], [11.87, 4.12, 7.94], [2.41, 4.13, 7.96], [8.72, 4.13, 7.98], [5.56, 4.14, 7.99], [0.84, 6.25, 8.73], [10.29, 6.26, 8.69], [4.0, 6.26, 8.71], [7.14, 6.27, 8.72], [11.85, 1.28, 9.4], [2.42, 1.28, 9.42], [8.71, 1.28, 9.44], [5.57, 1.29, 9.44], [0.84, 3.37, 10.04], [10.29, 3.41, 10.03], [3.99, 3.42, 10.04], [7.14, 3.42, 10.04], [11.85, 5.49, 10.74], [2.5, 5.51, 10.78], [8.78, 5.56, 10.81], [5.64, 5.57, 10.82], [10.24, 0.58, 11.7], [3.97, 0.57, 11.71], [7.1, 0.59, 11.75], [11.81, 2.86, 12.08], [2.38, 2.87, 12.08], [8.67, 2.84, 12.07], [5.53, 2.85, 12.07], [11.54, 5.25, 13.23], [2.39, 5.22, 13.28], [8.44, 5.29, 13.27], [5.38, 5.3, 13.29], [0.74, 2.96, 14.09], [10.17, 2.94, 14.1], [3.91, 2.92, 14.11], [7.04, 2.92, 14.11], [11.74, 0.81, 14.62], [2.36, 0.8, 14.63], [8.62, 0.77, 14.57], [5.5, 0.76, 14.58], [0.71, 5.8, 15.3], [10.15, 5.76, 15.39], [3.88, 5.75, 15.43], [7.02, 5.74, 15.43], [11.76, 3.65, 16.11], [2.31, 3.64, 16.13], [8.6, 3.62, 16.13], [5.46, 3.61, 16.14], [0.74, 1.5, 16.77], [10.2, 1.48, 16.78], [3.89, 1.48, 16.8], [7.04, 1.47, 16.8], [11.78, 6.44, 17.48], [2.32, 6.43, 17.49], [8.62, 6.43, 17.5], [5.47, 6.43, 17.5], [0.74, 4.32, 18.18], [10.19, 4.31, 18.21], [3.9, 4.3, 18.23], [7.04, 4.3, 18.24], [11.77, 2.19, 18.9], [2.32, 2.19, 18.91], [8.62, 2.18, 18.92], [5.47, 2.18, 18.93], [0.75, 0.07, 19.6], [10.19, 7.11, 19.61], [3.9, 0.07, 19.63], [7.04, 7.11, 19.65], [11.78, 5.0, 20.32], [2.33, 5.0, 20.33], [8.62, 5.0, 20.34], [5.48, 5.0, 20.36], [0.75, 2.9, 20.98], [10.2, 2.89, 21.0], [3.9, 2.89, 21.03], [7.05, 2.89, 21.05], [11.78, 0.74, 21.72], [2.34, 0.74, 21.73], [8.62, 0.74, 21.76], [5.48, 0.74, 21.77], [0.76, 5.7, 22.44], [10.21, 5.7, 22.46], [3.91, 5.7, 22.48], [7.06, 5.7, 22.51], [11.8, 3.56, 23.09], [2.32, 3.57, 23.11], [8.65, 3.56, 23.13], [5.48, 3.56, 23.14], [0.76, 1.42, 23.7], [10.23, 1.42, 23.73], [3.86, 1.43, 23.81], [7.07, 1.44, 23.9], [0.79, 7.51, 11.98]], "top_of_the_easiest_route_A": [[9.45, 1.68, 0.0], [4.4, 1.76, 0.13], [6.96, 1.77, 0.29], [11.81, 4.15, 1.01], [2.4, 4.18, 1.03], [8.64, 4.18, 1.04], [5.54, 4.22, 1.05], [0.78, 6.44, 1.41], [10.29, 6.4, 1.43], [3.93, 6.38, 1.48], [7.13, 6.35, 1.51], [11.78, 6.35, 24.68], [2.38, 6.38, 24.72], [8.61, 6.4, 24.76], [5.52, 6.44, 24.79], [0.76, 4.22, 25.15], [10.26, 4.18, 25.15], [3.9, 4.18, 25.16], [7.09, 4.15, 25.18], [11.94, 1.77, 25.9], [1.9, 1.76, 26.06], [11.8, 1.41, 2.29], [2.41, 1.4, 2.37], [8.65, 1.38, 2.46], [5.52, 1.38, 2.49], [0.79, 3.52, 3.04], [10.23, 3.52, 3.05], [3.96, 3.53, 3.07], [7.08, 3.52, 3.09], [11.81, 5.65, 3.67], [2.35, 5.65, 3.72], [8.66, 5.64, 3.74], [5.5, 5.64, 3.74], [0.77, 0.68, 4.42], [10.24, 0.67, 4.44], [3.92, 0.68, 4.45], [7.08, 0.68, 4.47], [11.79, 2.81, 5.14], [2.34, 2.81, 5.14], [8.65, 2.8, 5.18], [5.49, 2.82, 5.2], [0.76, 4.91, 5.83], [10.22, 4.91, 5.85], [3.9, 4.92, 5.86], [7.06, 4.92, 5.86], [11.78, 7.01, 6.54], [2.31, -0.02, 6.56], [8.65, 7.02, 6.59], [5.48, -0.02, 6.57], [0.74, 2.08, 7.25], [10.2, 2.06, 7.25], [3.89, 2.08, 7.27], [7.06, 2.09, 7.28], [11.77, 4.19, 7.96], [2.31, 4.19, 7.94], [8.62, 4.19, 7.95], [5.46, 4.2, 7.98], [0.72, 6.32, 8.68], [10.22, 6.31, 8.74], [3.88, 6.33, 8.68], [7.02, 6.33, 8.67], [11.76, 1.31, 9.4], [2.3, 1.38, 9.38], [8.61, 1.36, 9.41], [5.45, 1.36, 9.42], [0.7, 3.54, 10.02], [10.19, 3.47, 9.98], [3.86, 3.49, 10.04], [7.02, 3.49, 10.04], [10.58, 5.24, 12.29], [2.29, 5.64, 10.66], [8.55, 5.62, 10.66], [5.39, 5.62, 10.8], [0.78, 0.71, 11.58], [10.09, 0.72, 11.76], [3.93, 0.66, 11.67], [7.02, 0.62, 11.67], [11.78, 2.76, 12.03], [2.29, 2.83, 12.04], [8.66, 2.88, 12.05], [5.46, 2.88, 12.07], [3.21, 5.28, 13.09], [8.38, 5.39, 13.28], [5.74, 5.27, 13.31], [0.86, 2.81, 14.13], [10.27, 3.01, 14.09], [4.0, 2.85, 14.14], [7.12, 2.88, 14.12], [11.83, 0.65, 14.48], [2.4, 0.65, 14.57], [8.71, 0.76, 14.57], [5.54, 0.71, 14.59], [0.95, 5.67, 15.48], [10.34, 5.71, 15.3], [4.04, 5.68, 15.52], [7.14, 5.7, 15.57], [11.88, 3.56, 16.1], [2.44, 3.53, 16.14], [8.71, 3.58, 16.12], [5.58, 3.55, 16.17], [0.84, 1.41, 16.79], [10.3, 1.43, 16.74], [3.99, 1.41, 16.83], [7.14, 1.43, 16.82], [11.86, 6.38, 17.47], [2.41, 6.37, 17.53], [8.73, 6.39, 17.5], [5.56, 6.38, 17.56], [0.83, 4.24, 18.22], [10.29, 4.26, 18.19], [3.99, 4.24, 18.26], [7.14, 4.24, 18.28], [11.85, 2.13, 18.89], [2.4, 2.13, 18.92], [8.7, 2.14, 18.92], [5.56, 2.13, 18.95], [0.82, 0.02, 19.61], [10.27, 7.07, 19.6], [3.98, 0.02, 19.66], [7.13, 7.07, 19.67], [11.84, 4.96, 20.31], [2.39, 4.96, 20.35], [8.7, 4.96, 20.34], [5.55, 4.96, 20.37], [0.8, 2.85, 20.99], [10.26, 2.86, 21.0], [3.96, 2.85, 21.05], [7.11, 2.85, 21.07], [11.82, 0.71, 21.72], [2.38, 0.71, 21.74], [8.67, 0.71, 21.75], [5.53, 0.71, 21.78], [0.8, 5.67, 22.44], [10.25, 5.67, 22.46], [3.95, 5.68, 22.5], [7.1, 5.68, 22.52], [11.83, 3.54, 23.09], [2.35, 3.54, 23.12], [8.68, 3.54, 23.13], [5.51, 3.54, 23.16], [0.78, 1.4, 23.71], [10.26, 1.41, 23.73], [3.89, 1.42, 23.82], [7.1, 1.43, 23.91], [13.1, 5.22, 12.85]]}, "notes_on_the_results": {"doubts": ["For Hf in place of Mo, with one Mo vacancy, at the boundary: its highest hop along [001] moves 4 atoms at once, by 7.6 Å in all, in a cell only 7.0 Å wide, so its barrier may depend on that width.", "For Hf in place of Mo, with one Mo vacancy, at the boundary: its highest hop along [1-20] moves 7 atoms at once, by 11.2 Å in all, in a cell only 7.0 Å wide, so its barrier may depend on that width.", "For Hf as an interstitial, or on a site beside an interstitial Mo atom, at the boundary: its highest hop along [1-20] moves 3 atoms at once, by 9.5 Å in all, in a cell only 7.0 Å wide, so its barrier may depend on that width."]}, "run_times": ["search for forms and paths on the learned potential PET-MAD, 28 runs (127 to 147 atoms): 2 to 3,413 s each on 8 vCPUs (AMD EPYC, Intel Xeon).", "search for forms and paths on the learned potential PET-MAD, 2 runs (145 to 147 atoms): 4,532 to 6,211 s each on 16 vCPUs (AMD EPYC, Intel Xeon).", "force constants on the learned potential PET-MAD, from which DFT's optimiser starts, 30 runs (145 to 147 atoms): 35 to 247 s each on 8 vCPUs (AMD EPYC, Intel Xeon).", "r²SCAN relaxations of forms, paths and saddles in the DFT code, 34 runs (145 to 147 atoms): 12 to 305 s each on one H100.", "r²SCAN single point, with a search for lower electronic states, in the DFT code, 33 runs (127 to 147 atoms): 35 to 58 s each on one H100.", "PBEsol stresses of the perfect crystal, for its lattice, in the DFT code (1 atoms): 5 s on 16 vCPUs (AMD EPYC).", "PBEsol single point, with a search for lower electronic states, in the DFT code, 14 runs (127 to 147 atoms): 22 to 32 s each on one H100.", "RPBE stresses of the perfect crystal, for its lattice, in the DFT code (1 atoms): 4 s on 16 vCPUs (AMD EPYC).", "RPBE single point, with a search for lower electronic states, in the DFT code, 14 runs (127 to 147 atoms): 16 to 30 s each on one H100.", "r²SCAN single point, with a search for lower electronic states, in the DFT code (146 atoms): 46 s on one H200.", "PBEsol single point, with a search for lower electronic states, in the DFT code (146 atoms): 21 s on one H200.", "RPBE single point, with a search for lower electronic states, in the DFT code (146 atoms): 22 s on one H200.", "r²SCAN relaxations of forms, paths and saddles in the DFT code, 6 runs (127 to 128 atoms): 589 to 1,568 s each on 8 vCPUs (AMD EPYC 9755).", "r²SCAN single point, with a search for lower electronic states, in the DFT code (128 atoms): 265 s on 16 vCPUs (AMD EPYC).", "PBEsol single point, with a search for lower electronic states, in the DFT code (128 atoms): 143 s on 16 vCPUs (AMD EPYC).", "RPBE single point, with a search for lower electronic states, in the DFT code (128 atoms): 108 s on 16 vCPUs (AMD EPYC)."]}